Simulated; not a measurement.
{"property": "hyperfine couplings of a paramagnetic defect, as ESR and ENDOR would see them", "host": "crystalline InGaZnO₄, with Ga and Zn ordered in rows", "formula": "InGaZnO4", "defect": "Al on a site of Ga next to an interstitial F", "symbol": "Al_Ga–F_i", "charge": 0, "spin_S": "1/2", "method": "Every coupling is calculated by DFT, and not measured, in the plane-wave PAW program VASP 6.6.1 (a patched build), with the tensors as in Szász, Hornos, Marsman and Gali (Phys. Rev. B 88, 075202). Each is under its method's name: the screened hybrid HSE06; DD-PBE0, an unscreened hybrid with a share of 1/ε∞ = 0.247 of exact exchange (with ε∞ from r²SCAN in our DFT code); the meta-GGA r²SCAN; or the GGA PBEsol. With less exact exchange a trapped carrier tends to spread further. The cell has 168 sites, on r²SCAN's lattice from our DFT code, with the Γ point alone, a cutoff of 405 eV and the PAW files Al_GW, F, Ga_d_GW, In_d, O and Zn_GW. The starting structure and the spin came from an earlier search over sites, shapes and spins, in r²SCAN and HSE06 in our DFT code. HSE06 relaxed it at that spin, aiming at forces under 0.05 eV/Å. Each method was then made self-consistent at that one structure and spin, from HSE06's orbitals. The contact term includes VASP's perturbative term for the core's polarisation at F and O, which VASP finds with a GGA's potential in every method. It leaves out the frozen core's polarisation at Al, Ga, In and Zn. The calculation is scalar-relativistic, with no spin–orbit coupling, and so has no g shift and no orbital term. It has no vibrations either. Nuclear spins, moments and abundances are from EasySpin's table, after Stone (IAEA INDC(NDS)-0658 and 0650). For Zn the quadrupole moment is from Stone's later table (INDC(NDS)-0833).", "lab_check": "For nuclei other than transition-metal guests' own, the method passed its check against 73 measured couplings of 45 centres: HSE06's median error in a coupling's size was 7%, with 65 within 30%. DD-PBE0's was 7%, r²SCAN's 10% and PBEsol's 19%. HSE06's median error in 16 measured quadrupole couplings' sizes was 8%, and 58 of 71 centres had the point group of their source's model. Signs weren't checked, and many of the measured values were read from abstracts or from others' tables. Another 8 measured centres have no finished calculation.", "known_error": "In tests in HSE06 on a few centres, the largest coupling of the atom with the most spin changed by up to 7% in a cell twice as large (5 centres, in SiC, AlN, Si₃N₄ and HfO₂), by up to 3% with a higher cutoff and finer grids (9 centres), and by under 1% when relaxed further (10). In the first two of those tests, weaker couplings changed by up to 11% and 6%. All of those were at the Γ point. For five more centres in smaller cells of InGaZnO₄, In₂O₃ and ZnO, three of them at a mean-value point, the higher cutoff and finer grids changed none by over 4%. In narrower gaps the spin reaches further, and the errors are larger: for Se⁺ in Si, in PBEsol, 512 sites on a mesh changed the nearest Si's coupling by about 20%, and a weaker one by over a factor of two. Each PAW file was tested on a few small radicals or free ions, against all-electron X2C in PySCF in the same functional, with the coupling's operator by our own code. Each isotope below has VASP's error in a for the worst test with s-like spin, and for the worst with pure p or d spin, whose a comes from polarisation alone, where there was such a test. Those errors are percentages of the all-electron HSE06 value, and a positive one lies on the side away from zero. With p or d spin, much of r²SCAN's and PBEsol's difference from HSE06 in a is this error in the core's treatment, so b and the atoms' spins compare the functionals more fairly. The field gradients weren't tested in that way. Quadrupole couplings of B, Zn, Ga, Ge and In may be somewhat off. Searching 61 defects again, with three times the random moves, found a lower state at 7 of their 183 stable charges (4%).", "definitions": "Couplings are for H = S·A·I, with the state's whole spin S, and include the sign of the isotope's magnetic moment. The isotropic part a is the contact term. The axial part b is half of the dipolar principal value of largest size, so an axial tensor has a + 2b along its axis and a − b across it. At g = 2, 28.0 MHz splits a line by 1 mT. Vzz is the electric field gradient's principal value of largest size, and η is |Vxx − Vyy|/|Vzz|. In the methods other than HSE06, b and Vzz are from the principal values whose axes lie nearest to HSE06's. An atom's spin is the net spin, in electrons, of all the space that is nearer to it than to any other atom, so a vacancy's is shared among its neighbours. The parts by angular momentum are those within its PAW sphere, which misses much of a diffuse orbital and can take in some of a neighbour's. Places are in Å from the defect's middle. They and the axes are in the Cartesian frame of the primitive cell below. A small v is a vacancy.", "notes": ["The quadrupole coupling of Al may be somewhat too small, through its PAW file."], "structure_in_HSE06": {"in_words": "One Al lies on a 5-fold site of Ga, with 1 F at 1.78 Å and 5 O at 1.83 to 2.07 Å. One F lies between the sites, with 1 Al at 1.78 Å, 2 Zn at 1.97 to 2.13 Å and 4 O at 2.18 to 2.53 Å. Those two atoms are 1.78 Å apart. Of the host's other atoms, these have drawn apart: Zn–O from 2.00 to 2.73 Å.", "atoms_as_element_x_y_z_spin": ["Al 0.83 0.30 -0.08 0.00", "F -0.83 -0.30 0.08 0.04", "O 2.37 1.27 -0.30 0.00", "O 1.08 -1.54 -0.23 0.00", "O 0.83 0.43 1.83 0.01", "Zn -2.73 0.22 0.04 0.00", "O 0.82 0.36 -2.09 0.01", "O -0.55 1.80 -0.43 0.70", "Zn -0.82 -2.43 0.01 0.00", "O -2.71 -1.72 -0.37 0.00", "O -2.51 0.42 2.01 0.00", "O -0.83 -2.47 2.01 0.00", "O -2.60 0.32 -2.20 0.00", "Ga 2.42 1.31 -2.42 0.00", "O -0.78 3.28 -2.22 0.22"]}, "spin_on_all_atoms_by_element": {"HSE06": {"Al": 0.0, "F": 0.04, "Ga": -0.01, "In": 0.0, "O": 0.97, "Zn": 0.01}, "DD-PBE0": {"Al": 0.0, "F": 0.04, "Ga": -0.01, "In": 0.0, "O": 0.97, "Zn": 0.01}, "r²SCAN": {"Al": 0.0, "F": 0.05, "Ga": -0.01, "In": 0.0, "O": 0.94, "Zn": 0.02}, "PBEsol": {"Al": 0.0, "F": 0.05, "Ga": -0.01, "In": 0.0, "O": 0.91, "Zn": 0.04}}, "isotopes": {"¹⁹F": {"I": "1/2", "γ/2π_MHz/T": 40.078, "natural_abundance_percent": 100.0, "tests_on_radicals": {"with s-like spin": {"all_electron_a_in_HSE06_MHz": 999, "VASP's_error_percent": {"HSE06": -1, "r²SCAN": 7, "PBEsol": 0}}, "with pure p spin": {"all_electron_a_in_HSE06_MHz": 153, "VASP's_error_percent": {"HSE06": 32, "r²SCAN": 205, "PBEsol": 59}}, "VASP's_error_in_b_in_HSE06_percent": 1}}, "²⁷Al": {"I": "5/2", "γ/2π_MHz/T": 11.103, "Q_barn": 0.1466, "natural_abundance_percent": 100.0, "tests_on_radicals": {"with s-like spin": {"all_electron_a_in_HSE06_MHz": 640, "VASP's_error_percent": {"HSE06": -1, "r²SCAN": -5, "PBEsol": 0}}, "with pure p spin": {"all_electron_a_in_HSE06_MHz": -118, "VASP's_error_percent": {"HSE06": 4, "r²SCAN": 11, "PBEsol": -4}}, "VASP's_error_in_b_in_HSE06_percent": 0}}, "¹⁷O": {"I": "5/2", "γ/2π_MHz/T": -5.774, "Q_barn": -0.0256, "natural_abundance_percent": 0.038, "tests_on_radicals": {"with s-like spin": {"all_electron_a_in_HSE06_MHz": -275, "VASP's_error_percent": {"HSE06": 3, "r²SCAN": 15, "PBEsol": 6}}, "with pure p spin": {"all_electron_a_in_HSE06_MHz": -58.8, "VASP's_error_percent": {"HSE06": 5, "r²SCAN": 69, "PBEsol": 19}}, "VASP's_error_in_b_in_HSE06_percent": 2}}, "⁶⁹Ga": {"I": "3/2", "γ/2π_MHz/T": 10.248, "Q_barn": 0.171, "natural_abundance_percent": 60.108, "tests_on_radicals": {"with s-like spin": {"all_electron_a_in_HSE06_MHz": 1783, "VASP's_error_percent": {"HSE06": -1, "r²SCAN": -3, "PBEsol": 0}}, "with pure p spin": {"all_electron_a_in_HSE06_MHz": -310, "VASP's_error_percent": {"HSE06": 22, "r²SCAN": 31, "PBEsol": 5}}, "VASP's_error_in_b_in_HSE06_percent": -2}}, "⁶⁷Zn": {"I": "5/2", "γ/2π_MHz/T": 2.669, "Q_barn": 0.122, "natural_abundance_percent": 4.1, "tests_on_radicals": {"with s-like spin": {"all_electron_a_in_HSE06_MHz": 577, "VASP's_error_percent": {"HSE06": -2, "r²SCAN": -1, "PBEsol": 0}}, "VASP's_error_in_b_in_HSE06_percent": 3}}, "¹¹⁵In": {"I": "9/2", "γ/2π_MHz/T": 9.386, "Q_barn": 0.77, "natural_abundance_percent": 95.71, "tests_on_radicals": {"with s-like spin": {"all_electron_a_in_HSE06_MHz": 3007, "VASP's_error_percent": {"HSE06": -3, "r²SCAN": 0, "PBEsol": 1}}, "with pure p spin": {"all_electron_a_in_HSE06_MHz": -489, "VASP's_error_percent": {"HSE06": -3, "r²SCAN": 2, "PBEsol": -2}}, "VASP's_error_in_b_in_HSE06_percent": 0}}}, "about_the_shells": "No symmetry was imposed on the runs. The approximate point group has those of the crystal's operations that keep the nearby atoms within 0.07 Å (0.2 Å in a flexible network, if its bonds match), and the main spins and their couplings within 15%, in HSE06 or on a mesh if one was run. Spins and tensors are averaged over it, since the supercell and its k-point often have less symmetry than the defect. Where they split like nuclei by more than that, the group found is too low. A shell is the nuclei of one element that lie about as far from the defect's middle and whose principal values match within about 5% of the largest, by symmetry or by chance. Its values are their mean, and its place, neighbours and axis are those of one of them. Only the defect's own atoms, those with the most spin and the most strongly coupled are given, and none that lies nearly as close to the defect's image in the next cell. The values are for one frozen structure, whose spin can be gathered on fewer atoms than ESR finds. A real centre that hops or tunnels between like distortions shows their average, and one on another of the host's sites may differ.", "approximate_point_group": "C1", "shells": [{"nucleus": "¹⁹F", "count": 1, "role": "the defect's own", "place_Å": "-0.83 -0.30 0.08", "from_the_nearest_atom_with_the_most_spin_Å": 2.18, "neighbours": "1 Al at 1.78 Å and 2 Zn at 1.97 to 2.13 Å", "spin_on_each_atom": {"HSE06": 0.041, "DD-PBE0": 0.04, "r²SCAN": 0.046, "PBEsol": 0.052}, "spin_in_its_sphere_in_HSE06": {"s": 0.001, "p": 0.04}, "isotropic_a_MHz": {"HSE06": 76.9, "DD-PBE0": 77.1, "r²SCAN": 72.7, "PBEsol": 24.1}, "core's_part_of_a_in_HSE06_MHz": -60.0, "axial_b_MHz": {"HSE06": 89.4, "DD-PBE0": 89.2, "r²SCAN": 101, "PBEsol": 107}, "principal_values_in_HSE06_MHz": [256, -13.0, -12.0], "axis_of_b_in_HSE06": "0.01 1.00 -0.05"}, {"nucleus": "²⁷Al", "count": 1, "role": "the defect's own", "place_Å": "0.83 0.30 -0.08", "from_the_nearest_atom_with_the_most_spin_Å": 2.07, "neighbours": "1 F at 1.78 Å and 5 O at 1.83 to 2.07 Å", "spin_on_each_atom": {"HSE06": -0.003, "DD-PBE0": -0.003, "r²SCAN": -0.003, "PBEsol": -0.002}, "spin_in_its_sphere_in_HSE06": {"s": -0.001, "p": -0.002}, "isotropic_a_MHz": {"HSE06": -10.2, "DD-PBE0": -10.1, "r²SCAN": -9.92, "PBEsol": -8.98}, "axial_b_MHz": {"HSE06": 1.22, "DD-PBE0": 1.23, "r²SCAN": 1.02, "PBEsol": 0.92}, "principal_values_in_HSE06_MHz": [-11.5, -11.3, -7.71], "axis_of_b_in_HSE06": "-0.66 0.73 -0.19", "quadrupole_coupling_eQVzz/h_MHz": {"HSE06": -8.46, "DD-PBE0": -8.46, "r²SCAN": -7.96, "PBEsol": -7.91}, "η_in_HSE06": 0.58}, {"nucleus": "¹⁷O", "count": 1, "role": "the one with the most spin in HSE06", "place_Å": "-0.55 1.80 -0.43", "neighbours": "1 Ga at 1.83 Å, 1 Al at 2.07 Å and 1 Zn at 2.20 Å", "spin_on_each_atom": {"HSE06": 0.702, "DD-PBE0": 0.703, "r²SCAN": 0.623, "PBEsol": 0.531}, "spin_in_its_sphere_in_HSE06": {"s": 0.011, "p": 0.59}, "isotropic_a_MHz": {"HSE06": -45.8, "DD-PBE0": -44.7, "r²SCAN": -83.4, "PBEsol": -26.5}, "core's_part_of_a_in_HSE06_MHz": 95.4, "axial_b_MHz": {"HSE06": -111, "DD-PBE0": -111, "r²SCAN": -99.6, "PBEsol": -82.8}, "principal_values_in_HSE06_MHz": [-268, 65.4, 65.1], "axis_of_b_in_HSE06": "-0.24 -0.53 0.81", "quadrupole_coupling_eQVzz/h_MHz": {"HSE06": -11.1, "DD-PBE0": -11.2, "r²SCAN": -9.32, "PBEsol": -7.17}, "η_in_HSE06": 0.38}, {"nucleus": "¹⁷O", "count": 1, "place_Å": "-0.78 3.28 -2.22", "from_the_nearest_atom_with_the_most_spin_Å": 2.34, "neighbours": "1 Ga at 1.87 Å and 2 Zn at 1.99 to 2.01 Å", "spin_on_each_atom": {"HSE06": 0.223, "DD-PBE0": 0.223, "r²SCAN": 0.236, "PBEsol": 0.24}, "spin_in_its_sphere_in_HSE06": {"s": 0.008, "p": 0.197}, "isotropic_a_MHz": {"HSE06": -52.0, "DD-PBE0": -51.6, "r²SCAN": -56.9, "PBEsol": -35.1}, "core's_part_of_a_in_HSE06_MHz": 32.3, "axial_b_MHz": {"HSE06": -37.9, "DD-PBE0": -37.8, "r²SCAN": -39.4, "PBEsol": -38.4}, "principal_values_in_HSE06_MHz": [-128, -14.2, -14.1], "axis_of_b_in_HSE06": "0.17 -0.61 0.77", "quadrupole_coupling_eQVzz/h_MHz": {"HSE06": 3.58, "DD-PBE0": 3.58, "r²SCAN": 3.68, "PBEsol": 3.71}, "η_in_HSE06": 0.6}, {"nucleus": "⁶⁹Ga", "count": 1, "place_Å": "-0.81 3.53 0.12", "from_the_nearest_atom_with_the_most_spin_Å": 1.83, "neighbours": "4 O at 1.83 to 1.87 Å", "spin_on_each_atom": {"HSE06": -0.009, "DD-PBE0": -0.009, "r²SCAN": -0.009, "PBEsol": -0.005}, "spin_in_its_sphere_in_HSE06": {"s": -0.005, "p": -0.009, "d": 0.002}, "isotropic_a_MHz": {"HSE06": -86.5, "DD-PBE0": -85.9, "r²SCAN": -82.0, "PBEsol": -68.4}, "axial_b_MHz": {"HSE06": -1.2, "DD-PBE0": -1.2, "r²SCAN": -0.97, "PBEsol": -0.94}, "principal_values_in_HSE06_MHz": [-88.9, -86.4, -84.1], "quadrupole_coupling_eQVzz/h_MHz": {"HSE06": -16.2, "DD-PBE0": -16.3, "r²SCAN": -15.2, "PBEsol": -14.6}, "η_in_HSE06": 0.55}, {"nucleus": "⁶⁹Ga", "count": 1, "place_Å": "0.82 4.22 -2.45", "from_the_nearest_atom_with_the_most_spin_Å": 3.44, "neighbours": "5 O at 1.87 to 2.14 Å", "spin_on_each_atom": {"HSE06": -0.001, "DD-PBE0": -0.001, "r²SCAN": -0.001, "PBEsol": 0.0}, "spin_in_its_sphere_in_HSE06": {"s": -0.002, "p": -0.001, "d": 0.001}, "isotropic_a_MHz": {"HSE06": -33.0, "DD-PBE0": -32.6, "r²SCAN": -37.9, "PBEsol": -31.6}, "axial_b_MHz": {"HSE06": 0.86, "DD-PBE0": 0.87, "r²SCAN": 0.99, "PBEsol": 1.24}, "principal_values_in_HSE06_MHz": [-34.5, -33.2, -31.3], "axis_of_b_in_HSE06": "0.98 0.00 0.21", "quadrupole_coupling_eQVzz/h_MHz": {"HSE06": 6.81, "DD-PBE0": 6.83, "r²SCAN": 6.23, "PBEsol": 5.4}, "η_in_HSE06": 0.87}, {"nucleus": "⁶⁷Zn", "count": 1, "place_Å": "-0.88 1.30 -2.54", "from_the_nearest_atom_with_the_most_spin_Å": 2.2, "neighbours": "5 O at 1.96 to 2.20 Å", "spin_on_each_atom": {"HSE06": -0.001, "DD-PBE0": -0.001, "r²SCAN": 0.007, "PBEsol": 0.014}, "spin_in_its_sphere_in_HSE06": {"s": -0.005, "p": -0.006, "d": 0.01}, "isotropic_a_MHz": {"HSE06": -20.6, "DD-PBE0": -20.5, "r²SCAN": -20.0, "PBEsol": -15.4}, "axial_b_MHz": {"HSE06": 1.14, "DD-PBE0": 1.14, "r²SCAN": 1.82, "PBEsol": 2.3}, "principal_values_in_HSE06_MHz": [-22.3, -21.2, -18.3], "axis_of_b_in_HSE06": "0.17 -0.14 0.97", "quadrupole_coupling_eQVzz/h_MHz": {"HSE06": -6.53, "DD-PBE0": -6.54, "r²SCAN": -6.05, "PBEsol": -6.1}, "η_in_HSE06": 0.42}, {"nucleus": "¹¹⁵In", "count": 1, "place_Å": "0.82 -1.50 2.98", "from_the_nearest_atom_with_the_most_spin_Å": 4.94, "neighbours": "6 O at 2.14 to 2.25 Å", "spin_on_each_atom": {"HSE06": 0.0, "DD-PBE0": 0.0, "r²SCAN": 0.0, "PBEsol": 0.0}, "isotropic_a_MHz": {"HSE06": -6.19, "DD-PBE0": -6.06, "r²SCAN": -7.87, "PBEsol": -7.4}, "axial_b_MHz": {"HSE06": 0.24, "DD-PBE0": 0.24, "r²SCAN": 0.28, "PBEsol": 0.35}, "principal_values_in_HSE06_MHz": [-6.47, -6.39, -5.72], "axis_of_b_in_HSE06": "-0.32 0.79 -0.52", "quadrupole_coupling_eQVzz/h_MHz": {"HSE06": -169, "DD-PBE0": -169, "r²SCAN": -161, "PBEsol": -161}, "η_in_HSE06": 0.91}], "agreement_between_methods": {"about": "Each is against HSE06. The overlap is 1 − Σ|s − s′|/Σ(|s| + |s′|) over all atoms, and is 1 where their spins are the same. The counts and the mean are over the shells above that have a principal value of 5 MHz or more in HSE06, and the mean is of the changes' sizes, in the principal value whose axis lies nearest to that of HSE06's largest. DD-PBE0 has nearly HSE06's share of exact exchange in this host, so their agreement is little test.", "DD-PBE0": {"overlap_of_the_atoms'_spins": 1.0, "shells_with_the_same_sign_of_a": "8 of 8", "same_strongest_shell": true, "mean_change_in_the_largest_principal_value_percent": 1}, "r²SCAN": {"overlap_of_the_atoms'_spins": 0.92, "shells_with_the_same_sign_of_a": "8 of 8", "same_strongest_shell": true, "mean_change_in_the_largest_principal_value_percent": 9}, "PBEsol": {"overlap_of_the_atoms'_spins": 0.83, "shells_with_the_same_sign_of_a": "8 of 8", "same_strongest_shell": false, "mean_change_in_the_largest_principal_value_percent": 15}}, "host_crystal": {"space_group": "P2/m", "primitive_cell_Å": ["6.6346 0.0248 0.0275", "-1.6479 2.8543 0.0000", "1.6985 0.9806 8.6074"], "supercell_matrix": [[-2, -3, 1], [0, 3, -1], [-1, -3, -1]], "nearest_image_Å": 13.2}, "run_times": ["a rough start in PBEsol or PBEsol+U, an HSE06 relaxation, and the couplings in HSE06 and then in the three other methods, in VASP (169 atoms): 7,602 s on 32 vCPUs (AMD EPYC)."]}